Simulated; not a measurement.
{"formula": "Co2RhSe6", "space_group": "C2/m", "property": "magnetic ground state among collinear orders", "method": {"name": "r²SCAN", "program": "dft", "known_error": "On metals of V to Ni other than oxides and halides in our tests, it told rightly whether a magnet has a net moment or is an antiferromagnet in 82 of 96, made strong magnets' net moments 14% too large on average, and gave moments to 13 of 22 that have no magnetic order. Its competing phases and elements may have used any of our builds. Put on one zero, their energies agreed within 0.13 meV per atom in nine of ten, but about one magnetic run in fifty ended in another state."}, "values": {"magnetic_order": "none", "kind_of_order_is_decided_in_this_method": true, "net_moment_μB_per_formula_unit": 0.0}, "structure": {"cell": {"a": 17.998, "b": 3.595, "c": 4.999, "beta": 90.51}, "sites": [["Co", "4i", 0.3399, 0, 0.4823], ["Rh", "2a", 0, 0, 0], ["Se", "4i", 0.125, 0, 0.7933], ["Se", "4i", 0.2153, 0, 0.2761], ["Se", "4i", 0.4548, 0, 0.6985]], "relaxed_in": "r²SCAN", "starting_structure": "a calculated one from the Open Quantum Materials Database"}, "ground_state": {"method": "r²SCAN", "program": "dft", "energy_above_hull_meV_per_atom": 16}, "notes_on_the_results": {"notes": ["No lower state came from starting with parallel or opposed spins."]}}